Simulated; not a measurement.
{"formula": "MnGa2Al6", "space_group": "P-62m", "property": "plasma frequency and Fermi velocity", "method": {"name": "r²SCAN", "program": "The DFT code and BoltzTraP2 26.3.1", "known_error": "In our tests on 28 metals, its plasma frequencies missed the measured ones by 13% in the median and were mostly too high, most of all in the magnets Fe and FeSn, at 1.7 and 2.6 times the measured."}, "notes": ["BoltzTraP2 interpolated the bands from 814 irreducible k-points. The sums over the Fermi surface are at 300 K, without spin–orbit coupling. The plasma frequency is Drude's, unscreened. All electrons are taken to have one mean free path λ, which isn't calculated. Correlations that make electrons heavier are left out.", "These are the figures of the magnetic order that is given, and can change much with that order.", "The remaining notes are on the crystal's structure and ground state.", "r²SCAN can give a metal moments that are too large, or that the real one lacks, and can choose the wrong order."], "values": {"plasma_frequency_eV": 6.24, "rms_fermi_velocity_1e5_m_per_s": 8.8, "resistivity_times_mean_free_path_1e-16_ohm_m2": 12.0, "lowest_plasma_frequency_eV": 5.6, "highest_plasma_frequency_eV": 7.35, "resistivity_times_mean_free_path_along_best_axis_1e-16_ohm_m2": 8.5, "resistivity_times_mean_free_path_along_worst_axis_1e-16_ohm_m2": 15.2, "spin_polarisation_of_current_percent": 36}, "structure": {"cell": {"a": 7.362, "c": 2.995}, "sites": [["Mn", "1a", 0, 0, 0], ["Ga", "2d", "1/3", "2/3", 0.5], ["Al", "3f", 0.3619, 0, 0], ["Al", "3g", 0.7169, 0, 0.5]], "relaxed_in": "r²SCAN", "starting_structure": "a calculated one from the Alexandria database"}, "ground_state": {"method": "r²SCAN", "program": "dft", "energy_above_hull_meV_per_atom": 88, "magnetic_order": "ferromagnetic"}, "notes_on_the_results": {"notes": ["The plasma frequency is 5.60 eV in the ab plane and 7.35 along c, with a root mean square of 6.24.", "The resistivity times λ is 15.2 × 10⁻¹⁶ Ω m² in the ab plane and 8.50 along c, with a harmonic mean of 12.0.", "The mean plasma frequency is 5.15 eV for the majority spin and 3.52 eV for the minority spin, which add in squares. In these sums the two spins have 0.15 and 0.15 states per eV and atom, with root-mean-square velocities of 10.1 and 7.12 × 10⁵ m/s. With one relaxation time, the current's spin polarisation is 36%, in favour of the majority spin."]}, "run_times": {"this_property": ["r²SCAN single point with band energies, 7 runs (9 atoms, 833 k-points, spin-polarised): from 12 s (bands at 72 k-points) to 47 s (bands at 814 k-points) on 16 vCPUs (AMD EPYC), summing to 2.7 min.", "BoltzTraP2, band interpolation and Boltzmann transport, 4 runs (9 atoms): from 23 s (14 bands, 336 irreducible k-points) to 31 s (15 bands, 814 irreducible k-points) on 4 vCPUs (Intel Xeon), summing to 1.8 min.", "Together these used 50 vCPU-minutes."]}}